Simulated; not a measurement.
{"material": "amorphous Ta₅₈Pb₄₂ oxide", "nominal_atomic_percent": {"O": 65.16, "Pb": 14.63, "Ta": 20.21}, "how_its_cells_were_made": "The learned potential PET-MAD-S 1.6 cooled 6 melts of about 99 atoms (starting temperature 4300 to 4400 K) at 94 to 98 K/ps, with its pressure corrected to DFT's, to 45% of their starting temperature, and then to 300 K in a few ps. VASP, in r²SCAN+rVV10 without spin, then relaxed each glass's atoms and volume at 0 K. Springs kept the hot anions from pairing. So fast a quench leaves more disorder than a real glass has, and the composition may really crystallise or unmix.", "cell": "Number 5 of 6. One cell's values scatter about the glass's.", "atoms_in_the_cell": {"O": 65, "Pb": 15, "Ta": 20}, "structure": {"method": "A learned potential's quench, last relaxed in r²SCAN+rVV10 by our DFT code.", "cubic_cell_side_angstrom": 11.715, "positions_angstrom": {"O": [[5.39, 2.79, 1.57], [0.85, 3.21, 5.68], [11.02, 7.73, 8.81], [1.73, 3.94, 10.83], [10.26, 3.13, 10.97], [4.87, 0.33, 5.28], [3.61, 2.03, 11.34], [6.35, 1.01, 11.23], [11.54, 6.43, 0.99], [7.91, 10.12, 9.45], [4.69, 7.05, 3.34], [0.0, 5.61, 4.09], [5.26, 7.5, 7.85], [6.64, 5.79, 1.7], [10.7, 10.68, 9.35], [6.86, 8.78, 6.4], [9.11, 0.69, 6.1], [2.59, 10.33, 4.13], [5.21, 3.12, 9.52], [3.4, 5.48, 8.86], [8.85, 3.95, 8.3], [3.98, 10.15, 7.0], [0.35, 0.68, 7.48], [7.45, 6.52, 4.37], [10.76, 11.27, 0.38], [4.64, 5.51, 6.31], [4.39, 4.5, 11.5], [5.09, 9.38, 4.37], [5.15, 9.35, 9.58], [3.41, 3.13, 6.55], [3.06, 7.75, 5.65], [8.08, 7.8, 8.6], [2.26, 0.78, 5.82], [0.18, 3.09, 8.12], [6.9, 2.62, 6.55], [11.13, 3.52, 2.05], [9.58, 0.34, 3.04], [9.33, 1.17, 8.43], [3.92, 2.47, 4.02], [7.54, 3.49, 11.43], [3.78, 9.1, 1.76], [2.72, 5.07, 4.24], [7.36, 11.03, 4.64], [1.84, 7.6, 3.36], [6.4, 10.94, 7.52], [9.45, 9.27, 4.05], [8.12, 3.3, 2.87], [0.2, 7.91, 5.57], [2.6, 2.33, 8.83], [11.03, 11.12, 5.47], [2.69, 8.17, 8.53], [9.7, 9.75, 7.27], [9.55, 8.55, 11.09], [9.7, 3.38, 5.77], [0.59, 9.12, 11.32], [1.85, 10.8, 9.23], [4.13, 0.01, 9.46], [1.75, 1.29, 3.06], [0.63, 1.29, 10.3], [4.38, 0.24, 2.57], [11.31, 5.09, 9.61], [5.84, 4.23, 4.2], [1.81, 5.89, 6.75], [9.21, 5.74, 2.58], [2.1, 11.47, 0.0]], "Pb": [[10.73, 8.8, 1.26], [6.24, 1.78, 3.5], [9.63, 7.91, 5.77], [0.91, 6.93, 10.26], [6.83, 6.19, 6.63], [1.41, 10.02, 6.08], [5.14, 1.51, 7.58], [9.3, 2.19, 1.29], [8.93, 5.0, 10.31], [6.6, 7.93, 2.7], [10.99, 4.92, 7.12], [8.48, 0.3, 10.49], [4.5, 10.86, 0.65], [11.48, 2.03, 4.02], [3.15, 3.26, 1.75]], "Ta": [[3.52, 9.92, 8.74], [8.67, 2.54, 7.03], [3.53, 3.99, 9.96], [3.54, 8.48, 3.46], [1.43, 6.63, 4.97], [5.86, 2.77, 11.44], [7.34, 5.01, 3.15], [0.13, 3.28, 10.03], [4.06, 4.13, 5.04], [3.14, 0.48, 3.98], [5.89, 10.47, 5.65], [6.63, 9.15, 8.33], [1.65, 2.19, 6.95], [9.31, 11.08, 4.51], [3.52, 6.81, 7.35], [0.32, 10.91, 10.88], [9.62, 8.83, 9.28], [10.39, 11.57, 7.42], [2.63, 0.88, 10.22], [10.97, 5.35, 2.37]]}}, "density": {"method": "The volume that VASP's r²SCAN+rVV10 gave after the learned potential's quench.", "known_error": "It was 4% from the measured density (root mean square) in 45 oxide glasses and dense films.", "g_per_cm3": 8.02}, "thermal_conductivity": {"method": "Calculated by the harmonic theory of Allen and Feldman, in r²SCAN+rVV10 without spin, by our plane-wave PAW DFT code. That relaxed the cell's atoms again at its volume, to 0.003 eV/Å, and found its force constants by perturbation theory, at 500 eV and Γ. They were interpolated to 4×4×4 wavevectors, with the long-ranged forces of the Born charges. A mode's diffusivity sums its couplings to the others by the heat flux, and we gave that sum's delta function a Gaussian's standard deviation of 0.89 meV, which is four spacings of the lower half of the modes. The modes have Bose–Einstein statistics, and the structure is frozen at every temperature. Anharmonicity, the long free paths of sound waves, any electrons' heat and a film's interfaces are left out.", "known_error": "It usually reads low, and it failed its check on films. For about 55 bulk oxide glasses at room temperature, it gave a median 0.8 of the measured value, and 0.65 to 1.1 for eight in ten. About a quarter of those were measured as diffusivities, which we multiplied by our own heat capacities. For 19 oxide and nitride films the median was 0.8 too, but that range was 0.5 to 1.6, and it predicted the changes between one laboratory's films no better than assuming none. In–Zn and In–Ga–Zn oxides read 0.45 to 0.75, and no oxide of Hf or Zr could be checked. Other temperatures are nearly unchecked, and the cold values can be much lower still, as Si₃N₄'s was at 100 K.", "at_300_k_w_per_m_k": 0.474, "along_x_y_and_z_at_300_k_w_per_m_k": [0.564, 0.475, 0.384], "by_temperature_w_per_m_k": {"100 K": 0.261, "150 K": 0.34, "200 K": 0.399, "250 K": 0.442, "300 K": 0.474, "400 K": 0.515, "500 K": 0.539, "600 K": 0.554}}, "dielectric_response": {"method": "Perturbation theory in r²SCAN+rVV10 by our DFT code, on a shifted 2×2×2 mesh, with the ions' part from the harmonic modes at Γ. One soft mode can dominate that part in a cell.", "known_error": "These weren't themselves checked against measurements. In 356 oxide cells both constants were a median 2% above those of a method in VASP, whose static constant erred by about 25% against measured oxides. That one was 1.6 to 1.8 times too high for five of nine films with much La or Zr, and only 0.4 to 0.6 of the four highest measured constants, those of Nb₂O₅, SrTa₂O₆, LaLuO₃ and a bismuth borate.", "electronic_dielectric_constant": 4.37, "static_dielectric_constant": 21.2, "mean_born_charges_e": {"O": -2.46, "Pb": 3.19, "Ta": 5.59}}, "run_times": ["r²SCAN+rVV10 relaxation, perturbation theory with a field and Allen–Feldman sums in our DFT code (100 atoms): 649 s on 16 vCPUs (AMD EPYC)."]}